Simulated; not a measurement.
{"formula": "Ca2NiRhGe4", "space_group": "Amm2", "property": "orbital make-up of the electronic states", "method": {"name": "r²SCAN, with Löwdin's projections of the states", "program": "our DFT code", "known_error": "In our tests on 61 crystals, our DFT code and VASP agreed within 0.05 eV on a centre and 1 point on a share nine times in ten, but another choice of orbitals often changes a share by 10 to 60% of itself, and typically moves a centre by 0.1 eV, or by 0.3 for an early metal's d and 0.7 for a metal's p."}, "notes": ["Our DFT code projects the states on free atoms' orbitals, made orthogonal by Löwdin's method, and our own script averages over energy, so counts and shares are approximate.", "A shell's centre is the mean energy of the middle 80% of its filled states, over all its element's atoms, and its marks are the means around their 10% and 90% points. Its count includes its share of the bonds, so a formally empty shell has one too.", "Energies are from the Fermi level, and states are counted down to −12 eV, or −17 for Ge 4s and Ge 4p. A shell may have gaps between its marks, so its centre is a mean and needn't be a level. Weight in a distant band can pull a mark far out, and the centre too.", "Densities of states are of both spins, and are converged to about 5%, except beside narrow peaks and in dips. Those at the Fermi level are averaged over about 0.1 eV, so beside a steep edge they take in its tail.", "The rest of the states lies in shells that aren't named, such as most elements' outer s, or in no orbital, as between the atoms. Most metals' empty p shells aren't projected on, so their neighbours' counts and shares take in part of that weight.", "The empty d shell of Ca is projected on for the shares, and not for the counts.", "The d shell of Ca is wide enough to take in part of the neighbours' states, so its weight at the Fermi level can be too high."], "structure": {"cell": {"a": 6.789, "b": 4.007, "c": 10.858}, "sites": [["Ca", "2a", 0, 0, 0], ["Ca", "2b", 0.5, 0, 0.1264], ["Ni", "2a", 0, 0, 0.273], ["Rh", "2b", 0.5, 0, 0.8521], ["Ge", "4c", 0.1922, 0, 0.7165], ["Ge", "4c", 0.2932, 0, 0.405]], "relaxed_in": "r²SCAN", "starting_structure": "a calculated one from the Open Quantum Materials Database"}, "values": {"filled_shells": {"Ni 3d": {"electrons_per_atom": 8.9, "centre_eV": -2.19, "lower_mark_eV": -3.6, "upper_mark_eV": -1.1}, "Rh 4d": {"electrons_per_atom": 8.5, "centre_eV": -2.93, "lower_mark_eV": -5.1, "upper_mark_eV": -1.2}, "Ge 4s": {"electrons_per_atom": 1.6, "centre_eV": -8.67, "lower_mark_eV": -11.1, "upper_mark_eV": -3.1}, "Ge 4p": {"electrons_per_atom": 3.0, "centre_eV": -3.26, "lower_mark_eV": -7.0, "upper_mark_eV": -0.8}}, "states_at_the_fermi_level_per_eV_per_atom": 0.37, "mean_states_per_eV_per_atom_in_ranges_from_the_fermi_level": {"−1.5 to 0 eV": 0.52, "−0.3 to 0 eV": 0.38, "0 to 0.3 eV": 0.36, "0 to 1.5 eV": 0.32}, "shares_at_the_fermi_level_percent": {"Ge 4p": 42, "Ca 3d": 16, "Rh 4d": 15, "Ni 3d": 14, "Ge 4s": 7, "the rest": 6}, "states_at_the_fermi_level_per_eV_per_atom_of_its_element": {"Ca 3d": 0.24, "Ni 3d": 0.41, "Rh 4d": 0.45, "Ge 4s": 0.056, "Ge 4p": 0.32}}, "ground_state": {"method": "r²SCAN", "program": "our DFT code", "energy_above_hull_meV_per_atom": 67, "magnetic_order": "none"}, "notes_on_the_results": {"notes": ["Within 1.5 eV of the Fermi level the density of states, per eV and atom and averaged over about 0.1 eV, is highest (0.77) at the lower end of that range. Within 1.5 eV of the Fermi level it is lowest (0.26) at +1.00 eV."]}, "run_times": {"this_property": ["Our DFT code, r²SCAN single point with density of states, 2 runs (8 atoms, 600 k-points, 3,240-point k-mesh for the density of states): 77 to 78 s each on 16 vCPUs (AMD EPYC).", "Of these, the runs added for the analysis of the shells (methods run: r²SCAN) used 21 vCPU-minutes.", "Of these, the runs added for the analysis of the Fermi level (methods run: r²SCAN) used 21 vCPU-minutes.", "A calculation may also rest on runs that weren't added for it."]}}